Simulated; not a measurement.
{"material": "amorphous Si₉₂C₈ at 2.266 g/cm³", "family": "covalent amorphous films", "design": {"base": "Si", "second": "C", "second_percent": 8, "third": null, "third_percent": 0, "fourth": null, "fourth_percent": 0, "packing": 96}, "nominal_atomic_percent": {"C": 8.0, "Si": 92.0}, "method": "One cell of this glass, which learned potentials quenched from the melt and DFT then relaxed. One cell's values scatter about the glass's. Springs hindered gas molecules from forming while it was hot, and where there is Si they also hinder any O from bonding to C or H. The density is an input. So fast a quench leaves far more dangling bonds than a real film has, and the composition may really crystallise or unmix. VASP then calculated the cells in r²SCAN+rVV10 at one k-point, without spin. A cell counts as relaxed if no force is over 0.15 eV/Å. A learned potential proposes how the ions follow a strain or a field, and directions in which it slides are pinned. That can leave one cell's modulus a fifth too high. The moduli are Voigt's averages, an upper bound. Neighbours are counted within 0.4 Å of the sum of their covalent radii but not across four-membered rings, and their means are over the atoms other than hydrogen. The mean bond length averages each kind of bond's median, and leaves out bonds to hydrogen. The formation energy is from the elements' crystals and molecules, whose runs had their own cutoff and k-meshes, with no correction. The electrons' responses are plain r²SCAN's. The spectrum is of independent electrons on a finer mesh, with the empty bands raised by HSE06's shift. The index is at 633 nm, from ε∞ in a finite field, with that spectrum's dispersion. A defect's absorption can pull a cell's index below √ε∞.", "check_against_measurements": {"summary": "Against measurements on deposited films, at their measured densities, this method's mean error, and its root-mean-square error in a change, were: Young's modulus 15% high and 31% (9 cases, and 4 with no value); index 31% high and 76% (10 cases, and 7 with no value); dielectric constant κ 4% low and 23% (13 cases, and 1 with no value). Over amorphous materials of all sorts, they were 1% high and 2% for 50 bond lengths, and 1% high and 13% for 53 coordination numbers. The index did no better than predicting no change. No formation energy or thermal conductivity was compared.", "properties": {"Young's modulus": {"bar": "missed, with an error in a change of 31%, against a bar of 22% and 143% for predicting no change", "least_change_taken_as_resolved": "37%"}, "dielectric constant κ": {"bar": "missed, with an error in a change of 23%, against a bar of 15% and 40% for predicting no change", "least_change_taken_as_resolved": "27%"}, "mean bond length": {"bar": "missed, with an error in a change of 2.7% among films, against a bar of 2% and 22% for predicting no change", "least_change_taken_as_resolved": "4%"}, "mean coordination number": {"bar": "missed, with an error in a change of 13% (15% among films), against a bar of 10% and 69% for predicting no change", "least_change_taken_as_resolved": "17%"}}, "failed": {"refractive index": "an error in a change of 76%, against a bar of 3.5% and 18% for predicting no change"}}, "atoms_in_the_cell": {"C": 8, "Si": 92}, "density_g_per_cm3": 2.266, "youngs_modulus_gpa": 109.944, "mean_coordination": 3.96, "mean_bond_length_angstrom": 2.314, "formation_energy_ev_per_atom": 0.298, "pressure_gpa": -3.065, "bulk_modulus_gpa": 66.045, "shear_modulus_gpa": 44.965, "hse06_gap_between_levels_at_gamma_ev": 0.421, "failures": ["It gave no response to a field. Its gap in r²SCAN is under 0.25 eV, which is too narrow for a finite field."], "structure_from_the_learned_potential": {"cubic_cell_side_angstrom": 12.523, "positions_angstrom": {"C": [[5.755, 2.817, 8.343], [4.606, 9.159, 1.44], [5.059, 11.171, 7.903], [4.964, 1.389, 11.022], [6.907, 0.588, 1.911], [4.666, 7.627, 1.126], [5.178, 6.383, 9.327], [6.42, 2.052, 4.447]], "Si": [[6.828, 1.346, 7.775], [4.32, 5.593, 10.869], [9.462, 9.193, 0.495], [10.677, 6.284, 7.798], [3.766, 1.132, 12.484], [3.583, 2.857, 5.666], [9.511, 1.281, 4.574], [10.735, 11.75, 8.161], [10.318, 6.601, 4.168], [2.81, 1.534, 7.567], [2.755, 11.582, 11.817], [2.963, 9.699, 2.267], [2.346, 3.038, 12.48], [11.11, 7.52, 0.639], [11.467, 2.099, 1.805], [6.474, 2.506, 11.443], [6.404, 7.546, 0.307], [4.269, 2.239, 9.399], [5.308, 3.921, 6.867], [2.485, 8.754, 5.63], [6.157, 7.837, 4.217], [7.709, 1.886, 3.094], [11.902, 8.06, 2.887], [0.16, 11.538, 4.601], [8.109, 11.865, 4.888], [4.097, 11.368, 3.574], [9.135, 3.197, 6.005], [3.332, 11.785, 7.566], [12.005, 10.447, 2.51], [7.636, 11.467, 2.622], [6.006, 12.298, 11.235], [5.866, 4.517, 12.37], [6.251, 0.58, 5.611], [8.809, 9.451, 10.767], [1.52, 8.002, 7.649], [7.599, 0.851, 0.161], [11.006, 1.473, 8.763], [0.506, 2.407, 7.736], [9.832, 5.547, 0.305], [7.522, 4.265, 3.033], [2.654, 8.857, 9.594], [5.62, 9.466, 7.582], [2.073, 11.121, 9.542], [7.021, 5.879, 9.401], [11.732, 8.444, 7.692], [5.836, 9.78, 2.849], [1.92, 5.026, 1.223], [6.408, 11.92, 8.947], [2.146, 5.76, 7.344], [7.668, 5.898, 11.737], [8.39, 6.951, 7.695], [4.694, 7.932, 6.084], [1.118, 4.366, 8.915], [2.563, 5.834, 3.356], [3.239, 6.824, 0.064], [6.994, 3.668, 5.241], [7.177, 3.508, 9.394], [4.489, 6.001, 7.575], [11.105, 9.05, 9.933], [8.364, 7.592, 5.225], [8.967, 9.853, 5.705], [1.699, 7.99, 3.518], [1.325, 10.267, 0.696], [11.8, 5.478, 9.854], [9.979, 0.703, 0.379], [9.882, 11.198, 1.621], [8.626, 11.047, 9.105], [4.777, 6.527, 2.739], [12.244, 7.427, 11.143], [11.975, 4.412, 1.157], [7.971, 9.266, 7.74], [4.783, 2.443, 3.591], [11.441, 0.701, 10.981], [2.5, 11.106, 5.391], [10.942, 3.899, 11.451], [8.937, 2.474, 8.2], [8.955, 5.939, 2.412], [0.034, 3.277, 5.526], [12.202, 11.173, 9.937], [6.385, 9.068, 11.13], [10.802, 4.881, 5.805], [7.936, 8.065, 1.935], [4.931, 0.635, 2.074], [4.963, 8.258, 9.489], [11.853, 1.358, 4.093], [2.87, 3.873, 10.363], [0.146, 2.268, 12.301], [4.798, 10.382, 12.313], [2.025, 4.554, 5.292], [5.404, 4.367, 2.163], [11.193, 10.373, 6.272], [1.734, 8.375, 11.713]]}}, "structure_relaxed_by_dft": {"cubic_cell_side_angstrom": 12.523, "positions_angstrom": {"C": [[5.762, 2.859, 8.361], [4.619, 9.159, 1.449], [5.117, 11.289, 7.722], [4.962, 1.396, 11.021], [6.898, 0.581, 1.903], [4.694, 7.615, 1.123], [5.176, 6.427, 9.328], [6.377, 1.976, 4.509]], "Si": [[6.887, 1.41, 7.857], [4.32, 5.596, 10.858], [9.476, 9.213, 0.507], [10.672, 6.266, 7.804], [3.771, 1.133, 12.489], [3.571, 2.911, 5.663], [9.493, 1.269, 4.587], [10.713, 11.759, 8.136], [10.294, 6.565, 4.171], [2.816, 1.56, 7.543], [2.754, 11.569, 11.806], [2.975, 9.674, 2.282], [2.344, 3.045, 12.466], [11.093, 7.509, 0.627], [11.449, 2.073, 1.776], [6.489, 2.508, 11.44], [6.449, 7.58, 0.337], [4.27, 2.249, 9.388], [5.309, 3.949, 6.871], [2.469, 8.774, 5.64], [6.125, 7.811, 4.257], [7.675, 1.852, 3.136], [11.872, 8.048, 2.89], [0.152, 11.532, 4.625], [8.15, 11.805, 4.883], [4.093, 11.345, 3.568], [9.124, 3.202, 6.019], [3.314, 11.814, 7.53], [11.982, 10.436, 2.532], [7.639, 11.456, 2.623], [5.984, 12.27, 11.245], [5.866, 4.495, 12.369], [6.358, 0.504, 5.756], [8.827, 9.527, 10.784], [1.528, 8.009, 7.671], [7.596, 0.841, 0.14], [11.013, 1.48, 8.723], [0.509, 2.417, 7.71], [9.753, 5.553, 0.317], [7.487, 4.231, 3.071], [2.66, 8.878, 9.607], [5.614, 9.502, 7.542], [2.069, 11.131, 9.513], [7.033, 5.912, 9.405], [11.739, 8.43, 7.708], [5.898, 9.726, 2.856], [1.998, 5.048, 1.218], [6.405, 11.974, 8.937], [2.143, 5.767, 7.346], [7.629, 5.936, 11.747], [8.395, 6.97, 7.706], [4.672, 7.941, 6.094], [1.11, 4.368, 8.911], [2.564, 5.86, 3.369], [3.269, 6.826, 0.054], [6.974, 3.63, 5.273], [7.189, 3.566, 9.411], [4.481, 6.02, 7.572], [11.107, 9.007, 9.958], [8.343, 7.541, 5.229], [8.984, 9.793, 5.687], [1.677, 7.994, 3.532], [1.334, 10.268, 0.704], [11.798, 5.468, 9.856], [9.968, 0.689, 0.344], [9.89, 11.218, 1.639], [8.609, 11.079, 9.086], [4.79, 6.516, 2.745], [12.267, 7.395, 11.169], [12.106, 4.299, 0.982], [7.974, 9.287, 7.727], [4.755, 2.415, 3.612], [11.425, 0.668, 10.936], [2.479, 11.122, 5.381], [10.894, 3.893, 11.442], [8.966, 2.544, 8.23], [8.907, 5.919, 2.431], [0.015, 3.285, 5.506], [12.187, 11.135, 9.897], [6.394, 9.073, 11.119], [10.79, 4.868, 5.806], [7.974, 8.128, 1.982], [4.9, 0.619, 2.078], [4.968, 8.32, 9.483], [11.83, 1.348, 4.093], [2.869, 3.878, 10.345], [0.161, 2.194, 12.258], [4.806, 10.368, 12.319], [2.0, 4.581, 5.282], [5.383, 4.351, 2.169], [11.195, 10.347, 6.28], [1.748, 8.379, 11.724]]}}, "run_times": ["melt and quenches on learned NEPs in LAMMPS, and an anneal on PET-MAD-S 1.6, 6 runs (100 atoms): 3,379 to 3,872 s each on 4 vCPUs (AMD EPYC).", "r²SCAN+rVV10 relaxation in VASP, 6 runs (100 atoms): 484 to 2,617 s each on 16 vCPUs (AMD EPYC).", "r²SCAN response to a field in VASP, 3 runs (100 atoms): 2,167 to 4,077 s each on 16 vCPUs (AMD EPYC).", "r²SCAN+rVV10 force constants in VASP, 3 runs (100 atoms): 469 to 745 s each on 16 vCPUs (AMD EPYC, Intel Xeon).", "r²SCAN+rVV10 elastic constants in VASP, 6 runs (100 atoms): 928 to 2,347 s each on 16 vCPUs (AMD EPYC).", "HSE06 levels in VASP, 4 runs (100 atoms): 104 to 173 s each on 16 vCPUs (AMD EPYC).", "r²SCAN optical spectrum in VASP, 4 runs (100 atoms): 641 to 985 s each on 16 vCPUs (AMD EPYC).", "r²SCAN response to a field in VASP, with no result: 256 s on 16 vCPUs (AMD EPYC)."]}